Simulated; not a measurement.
{"formula": "InAlSnF6", "space_group": "Cm", "property": "infrared spectrum", "method": {"name": "r²SCAN+rVV10, from the harmonic vibrations at Γ and the Born charges, with the response to a field in r²SCAN", "program": "dft", "known_error": "In our tests of r²SCAN on 200 measured infrared and Raman lines of 41 crystals, half of the frequencies were within 1.6% and nine in ten within 7%, soft ones worst, but no intensity was compared with a measurement."}, "notes": ["By symmetry, the optical modes are 14A′ + 10A″, seen in both Raman and infrared spectra.", "Only a few kinds of bond are examined in naming a mode's motion, so it may also stretch others.", "The lines are at their harmonic, transverse frequencies. Stability away from Γ wasn't calculated. Intensities are areas, averaged over directions and for a mole of the formula as it's written. A relative one has the largest as 100. Brackets give the direction of the field that is absorbed. Only the main shares of the kinetic energy are given.", "The values leave out spin–orbit coupling.", "The remaining notes are on the crystal's structure and ground state.", "The gap of a halide in r²SCAN+rVV10 is typically 25 to 35% too narrow, by our tests."], "caution": "Some of these results are doubtful; see the notes after them.", "structure": {"cell": {"a": 9.117, "b": 6.019, "c": 4.92, "beta": 90.42}, "sites": [["In", "2a", 0, 0, 0], ["Al", "2a", 0.3351, 0, 0.4335], ["Sn", "2a", 0.6603, 0, 0.5322], ["F", "2a", 0.2013, 0, 0.6907], ["F", "2a", 0.4958, 0, 0.2008], ["F", "4b", 0.2395, 0.2162, 0.2507], ["F", "4b", 0.4477, 0.2078, 0.6101]], "relaxed_in": "r²SCAN+rVV10", "starting_structure": "a calculated one from the Alexandria database"}, "values": {"infrared_active_lines": 24, "strongest_line_cm-1": 604, "its_intensity_km_per_mol": 570, "total_intensity_km_per_mol": 3323, "highest_polar_longitudinal_frequency_cm-1": 672, "lines": [{"frequency_cm-1": 61, "symmetry": "A″ (∥ b)", "relative_intensity": 0, "raman_active": true, "kinetic_energy": "F 57%, Sn 25%, In 18%", "motion": "turns AlF₆ groups"}, {"frequency_cm-1": 64, "symmetry": "A″ (∥ b)", "relative_intensity": 33, "raman_active": true, "kinetic_energy": "F 48%, In 46%"}, {"frequency_cm-1": 65, "symmetry": "A′ (⊥ b)", "relative_intensity": 11, "raman_active": true, "kinetic_energy": "In 66%, F 16%"}, {"frequency_cm-1": 90, "symmetry": "A′ (⊥ b)", "relative_intensity": 2, "raman_active": true, "kinetic_energy": "Sn 51%, In 42%"}, {"frequency_cm-1": 112, "symmetry": "A′ (⊥ b)", "relative_intensity": 26, "raman_active": true, "kinetic_energy": "F 63%, Sn 15%"}, {"frequency_cm-1": 118, "symmetry": "A′ (⊥ b)", "relative_intensity": 23, "raman_active": true, "kinetic_energy": "F 79%, In 16%"}, {"frequency_cm-1": 124, "symmetry": "A″ (∥ b)", "relative_intensity": 33, "raman_active": true, "kinetic_energy": "F 65%, Sn 31%"}, {"frequency_cm-1": 136, "symmetry": "A″ (∥ b)", "relative_intensity": 4, "raman_active": true, "kinetic_energy": "F 90%", "motion": "turns AlF₆ groups"}, {"frequency_cm-1": 179, "symmetry": "A′ (⊥ b)", "relative_intensity": 67, "raman_active": true, "kinetic_energy": "F 51%, Sn 45%"}, {"frequency_cm-1": 218, "symmetry": "A″ (∥ b)", "relative_intensity": 11, "raman_active": true, "kinetic_energy": "F 98%", "motion": "bends AlF₆ groups"}, {"frequency_cm-1": 244, "symmetry": "A″ (∥ b)", "relative_intensity": 3, "raman_active": true, "kinetic_energy": "F 99%", "motion": "bends AlF₆ groups"}, {"frequency_cm-1": 259, "symmetry": "A′ (⊥ b)", "relative_intensity": 0, "raman_active": true, "kinetic_energy": "F 99%", "motion": "bends AlF₆ groups"}, {"frequency_cm-1": 279, "symmetry": "A′ (⊥ b)", "relative_intensity": 5, "raman_active": true, "kinetic_energy": "F 99%", "motion": "bends AlF₆ groups"}, {"frequency_cm-1": 292, "symmetry": "A″ (∥ b)", "relative_intensity": 2, "raman_active": true, "kinetic_energy": "F 98%", "motion": "bends AlF₆ groups"}, {"frequency_cm-1": 310, "symmetry": "A′ (⊥ b)", "relative_intensity": 1, "raman_active": true, "kinetic_energy": "F 92%", "motion": "bends AlF₆ groups"}, {"frequency_cm-1": 357, "symmetry": "A″ (∥ b)", "relative_intensity": 27, "raman_active": true, "kinetic_energy": "F 78%, Al 22%", "motion": "bends AlF₆ groups"}, {"frequency_cm-1": 359, "symmetry": "A′ (⊥ b)", "relative_intensity": 5, "raman_active": true, "kinetic_energy": "F 93%", "motion": "bends AlF₆ groups"}, {"frequency_cm-1": 380, "symmetry": "A′ (⊥ b)", "relative_intensity": 15, "raman_active": true, "kinetic_energy": "F 74%, Al 22%", "motion": "bends AlF₆ groups"}, {"frequency_cm-1": 382, "symmetry": "A″ (∥ b)", "relative_intensity": 0, "raman_active": true, "kinetic_energy": "F 97%", "motion": "stretches Al–F antisymmetrically"}, {"frequency_cm-1": 408, "symmetry": "A′ (⊥ b)", "relative_intensity": 42, "raman_active": true, "kinetic_energy": "F 83%, Al 16%", "motion": "bends AlF₆ groups"}, {"frequency_cm-1": 527, "symmetry": "A′ (⊥ b)", "relative_intensity": 2, "raman_active": true, "kinetic_energy": "F 93%", "motion": "stretches Al–F"}, {"frequency_cm-1": 558, "symmetry": "A′ (⊥ b)", "relative_intensity": 76, "raman_active": true, "kinetic_energy": "Al 57%, F 43%", "motion": "stretches Al–F antisymmetrically"}, {"frequency_cm-1": 560, "symmetry": "A″ (∥ b)", "relative_intensity": 95, "raman_active": true, "kinetic_energy": "Al 60%, F 40%", "motion": "stretches Al–F antisymmetrically"}, {"frequency_cm-1": 604, "symmetry": "A′ (⊥ b)", "relative_intensity": 100, "raman_active": true, "kinetic_energy": "Al 50%, F 50%", "motion": "stretches Al–F antisymmetrically"}]}, "ground_state": {"method": "r²SCAN+rVV10", "program": "dft", "energy_above_hull_meV_per_atom": 93, "magnetic_order": "none"}, "notes_on_the_results": {"notes": ["The second strongest line, at 560 cm⁻¹, is 95% as strong as the strongest, so a small error could make them change places.", "The Born charges, as means over directions and each element's atoms, are 1.94 for In, 3.10 for Al, 3.16 for Sn and −1.37 for F. A line's dipole needn't follow from the mean Born charges, since their principal values run from 2.48 to 3.59 for Al and from −2.11 to −0.70 for F.", "The remaining notes are on the crystal's structure and ground state.", "The crystal's relaxation began in space group P1 with 9 atoms in the primitive cell, and ended within 0.03 Å of the higher symmetry of space group Cm."]}, "run_times": {"this_property": ["r²SCAN+rVV10 finite-difference Γ-point phonons with their ground state (9 atoms, 80 k-points): 57 s on 16 vCPUs (AMD EPYC).", "r²SCAN DFPT permittivity and Born charges with their ground state (9 atoms, 80 k-points, further k-points of its own for the field's response): 12 s on 16 vCPUs (AMD EPYC).", "Together these used 18 vCPU-minutes."]}}